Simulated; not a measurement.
{"formula": "BiCrSnO6", "space_group": "P4_2nm", "property": "phonon spectrum", "method": {"name": "harmonic phonons by finite displacements in r²SCAN+U", "program": "The DFT code for the forces and phonopy 4.13 for the interpolation, with our own scripts for the force constants and sums", "known_error": "In our tests of r²SCAN on magnetic insulators, mostly with a U, the highest optical frequency at Γ, without any longitudinal shift, was typically 1% from the measured one and at worst 35% (17 crystals), and the entropy, which lacks the spins' part, up to 22% too low (4)."}, "notes": ["The force constants are from frozen waves at 6 distinct wavevectors, on a superlattice that is at least 9 Å across.", "On a superlattice under 10 Å across the displacements may be off by 5% or more, since it has few of the long waves on which they rest.", "The sums over the modes are given whether or not the crystal survives to each temperature, and leave out anharmonicity, thermal expansion and the spins' part.", "An instability between the calculated wavevectors could be missed, as could a weak one to a uniform strain.", "The Debye temperature is that of a Debye spectrum with the same mean frequency, and can lie far from the usual one, which rests on the sound waves.", "The dispersion's lines are in the reciprocal axes of the conventional cell, and run from Γ up to the wave that doubles the primitive cell. A point with * is interpolated, which is least sure for the lowest branches, and can make a real mode imaginary. On a superlattice under 10 Å across, a low mode with * can be off by half or more, as one was in our test of HfVGe. Without the LO–TO splitting, its longitudinal modes may be too low at ζ = 0, and any interpolated point is less sure.", "The vibrations are calculated without spin–orbit coupling, which can shift them with such heavy atoms.", "The remaining notes are on the crystal's structure and ground state.", "In our tests on oxides, the gap in r²SCAN with a U missed measured ones by 0.5 eV on average, and was about as often too wide as too narrow.", "r²SCAN+U can choose the wrong magnetic order, or give one to a crystal that really has none."], "caution": "Some of these results are doubtful; see the notes after them.", "values": {"has_imaginary_modes": false, "highest_frequency_cm-1": 733, "optical_frequencies_at_gamma_cm-1": [84, 84, 102, 143, 145, 145, 178, 178, 194, 209, 214, 214, 222, 239, 239, 247, 253, 253, 293, 293, 295, 307, 311, 317, 317, 328, 347, 461, 479, 479, 483, 483, 514, 514, 519, 527, 527, 539, 556, 558, 558, 577, 595, 595, 614, 622, 634, 660, 682, 702, 725], "frequencies_at_zone_boundary_cm-1": {"Z": [57, 57, 60, 60, 121, 121, 136, 136, 138, 138, 183, 183, 209, 209, 216, 216, 238, 238, 252, 252, 263, 263, 293, 293, 317, 317, 325, 325, 338, 338, 467, 467, 495, 495, 514, 514, 525, 525, 525, 525, 559, 559, 564, 564, 595, 595, 617, 617, 634, 634, 670, 670, 716, 716], "A": [73, 73, 90, 90, 131, 131, 142, 148, 186, 186, 204, 212, 215, 220, 223, 223, 225, 231, 233, 233, 239, 240, 256, 256, 327, 327, 343, 348, 353, 353, 474, 476, 476, 489, 499, 499, 509, 515, 518, 520, 520, 527, 533, 533, 559, 559, 598, 598, 673, 674, 682, 700, 717, 724], "M": [75, 75, 86, 86, 113, 113, 152, 152, 167, 167, 212, 212, 217, 217, 229, 229, 236, 236, 239, 239, 240, 240, 271, 271, 318, 318, 336, 336, 356, 356, 482, 482, 485, 485, 489, 489, 513, 513, 522, 522, 522, 522, 534, 534, 557, 557, 598, 598, 675, 675, 688, 688, 723, 723], "X": [100, 100, 117, 117, 136, 136, 148, 148, 162, 162, 171, 171, 204, 204, 215, 215, 220, 220, 266, 266, 271, 271, 286, 286, 298, 298, 333, 333, 349, 349, 467, 467, 481, 481, 494, 494, 501, 501, 518, 518, 539, 539, 580, 580, 588, 588, 612, 612, 663, 663, 684, 684, 716, 716], "R": [108, 108, 115, 115, 141, 141, 150, 150, 156, 156, 190, 190, 200, 200, 206, 206, 235, 235, 245, 245, 259, 259, 284, 284, 306, 306, 330, 330, 356, 356, 467, 467, 479, 479, 494, 494, 504, 504, 520, 520, 540, 540, 577, 577, 592, 592, 610, 610, 661, 661, 696, 696, 707, 707]}, "dispersion_cm-1": {"(ζ, 0, 0)": {"ζ = 0": [0, 0, 0, 84, 84, 102, 143, 145, 145, 178, 178, 194, 209, 214, 214, 222, 239, 239, 247, 253, 253, 293, 293, 295, 307, 311, 317, 317, 328, 347, 461, 479, 479, 483, 483, 514, 514, 519, 527, 527, 539, 556, 558, 558, 577, 595, 595, 614, 622, 634, 660, 682, 702, 725], "ζ = 1/4*": [60, 83, 93, 96, 102, 129, 135, 149, 151, 167, 170, 193, 199, 207, 212, 226, 236, 241, 245, 255, 269, 282, 284, 298, 300, 305, 310, 331, 338, 355, 465, 474, 479, 483, 486, 504, 510, 518, 520, 528, 534, 547, 565, 570, 583, 589, 591, 621, 652, 653, 659, 684, 700, 733], "ζ = 1/2": [100, 100, 117, 117, 136, 136, 148, 148, 162, 162, 171, 171, 204, 204, 215, 215, 220, 220, 266, 266, 271, 271, 286, 286, 298, 298, 333, 333, 349, 349, 467, 467, 481, 481, 494, 494, 501, 501, 518, 518, 539, 539, 580, 580, 588, 588, 612, 612, 663, 663, 684, 684, 716, 716]}, "(ζ, ζ, 0)": {"ζ = 0": [0, 0, 0, 84, 84, 102, 143, 145, 145, 178, 178, 194, 209, 214, 214, 222, 239, 239, 247, 253, 253, 293, 293, 295, 307, 311, 317, 317, 328, 347, 461, 479, 479, 483, 483, 514, 514, 519, 527, 527, 539, 556, 558, 558, 577, 595, 595, 614, 622, 634, 660, 682, 702, 725], "ζ = 1/4*": [63, 78, 84, 113, 122, 135, 148, 152, 158, 165, 174, 183, 203, 213, 217, 222, 233, 241, 245, 249, 267, 268, 280, 292, 293, 316, 322, 326, 340, 366, 469, 473, 481, 483, 488, 499, 504, 517, 522, 527, 532, 537, 558, 560, 584, 588, 599, 610, 641, 663, 680, 692, 702, 733], "ζ = 1/2": [75, 75, 86, 86, 113, 113, 152, 152, 167, 167, 212, 212, 217, 217, 229, 229, 236, 236, 239, 239, 240, 240, 271, 271, 318, 318, 336, 336, 356, 356, 482, 482, 485, 485, 489, 489, 513, 513, 522, 522, 522, 522, 534, 534, 557, 557, 598, 598, 675, 675, 688, 688, 723, 723]}, "(0, 0, ζ)": {"ζ = 0": [0, 0, 0, 84, 84, 102, 143, 145, 145, 178, 178, 194, 209, 214, 214, 222, 239, 239, 247, 253, 253, 293, 293, 295, 307, 311, 317, 317, 328, 347, 461, 479, 479, 483, 483, 514, 514, 519, 527, 527, 539, 556, 558, 558, 577, 595, 595, 614, 622, 634, 660, 682, 702, 725], "ζ = 1/4*": [31, 31, 60, 77, 77, 112, 141, 141, 152, 168, 181, 181, 199, 215, 215, 234, 235, 239, 239, 252, 252, 288, 293, 293, 311, 317, 317, 326, 329, 345, 471, 471, 491, 491, 511, 514, 514, 522, 526, 526, 543, 559, 559, 562, 571, 595, 595, 623, 625, 645, 665, 677, 707, 723], "ζ = 1/2": [57, 57, 60, 60, 121, 121, 136, 136, 138, 138, 183, 183, 209, 209, 216, 216, 238, 238, 252, 252, 263, 263, 293, 293, 317, 317, 325, 325, 338, 338, 467, 467, 495, 495, 514, 514, 525, 525, 525, 525, 559, 559, 564, 564, 595, 595, 617, 617, 634, 634, 670, 670, 716, 716]}}, "density_of_states": {"bin_width_cm-1": 40, "percent_of_modes": [0, 2, 7, 7, 8, 10, 9, 6, 7, 0, 0, 5, 11, 8, 7, 3, 5, 4, 2]}, "mean_frequency_cm-1": 373, "mean_frequency_by_element_cm-1": {"Bi": 160, "Cr": 306, "Sn": 208, "O": 447}, "debye_temperature_of_the_mean_frequency_K": 715, "widest_gap_cm-1": 94, "branch_groups": [{"branches": 30, "range_cm-1": [0, 366], "kinetic_energy_percent": {"O": 44, "Bi": 19, "Sn": 19, "Cr": 18}}, {"branches": 24, "range_cm-1": [460, 733], "kinetic_energy_percent": {"O": 95}}], "zero_point_energy_meV_per_atom": 69.4, "vibrational_free_energy_meV_per_atom": {"50 K": 69, "100 K": 68, "200 K": 60, "298 K": 45, "600 K": -37, "1000 K": -200}, "vibrational_entropy_J_per_K_mol_atoms": {"50 K": 0.9, "100 K": 4.0, "200 K": 11.4, "298 K": 18.1, "600 K": 32.9, "1000 K": 45.0}, "isochoric_heat_capacity_J_per_K_mol_atoms": {"50 K": 2.3, "100 K": 7.1, "200 K": 14.5, "298 K": 18.7, "600 K": 23.0, "1000 K": 24.2}, "isochoric_specific_heat_at_298_K_J_per_g_K": 0.354, "mean_on_site_force_constant_N_per_m": {"Bi": 449, "Cr": 325, "Sn": 398, "O": 218}, "rms_displacement_along_one_axis_at_298_K_Å": {"Bi": 0.054, "Cr": 0.055, "Sn": 0.056, "O": 0.078}, "rms_displacement_along_one_axis_at_0_K_Å": {"Bi": 0.026, "Cr": 0.035, "Sn": 0.03, "O": 0.055}, "rms_displacement_by_axis_at_298_K_Å": {"Bi": {"c": 0.048, "perpendicular to c": 0.057}, "Cr": {"c": 0.051, "perpendicular to c": 0.058}, "Sn": {"c": 0.049, "perpendicular to c": 0.058}, "O": {"c": 0.064, "perpendicular to c": 0.084}}}, "structure": {"cell": {"a": 4.735, "c": 9.557}, "sites": [["Bi", "2a", 0, 0, 0], ["Cr", "2a", 0, 0, 0.3334], ["Sn", "2a", 0, 0, 0.6674], ["O", "4c", 0.1861, 0.1861, 0.4964], ["O", "4c", 0.1921, 0.1921, 0.1744], ["O", "4c", 0.2016, 0.2016, 0.8306]], "relaxed_in": "r²SCAN+U (U = 1 eV on Cr)", "starting_structure": "a calculated one from the Alexandria database"}, "ground_state": {"method": "r²SCAN+U", "program": "dft", "energy_above_hull_meV_per_atom": 82, "magnetic_order": "antiferromagnetic"}, "notes_on_the_results": {"notes": ["No Born charges could be had, so the LO–TO splitting is left out near Γ, and the top of each band of modes may be too low. So may the highest frequency, and any gap between the bands may be too wide or not be real.", "The zone's boundary is listed only where a wave doubles the cell. The softest mode there has 57% of its kinetic energy on Bi, 23% on Sn and 13% on O, and moves the atoms mostly perpendicular to c. Bi moves furthest.", "The forces are those of its calculated antiferromagnetic order at 0 K.", "The remaining notes are on the crystal's structure and ground state.", "The ground state's band edges weren't searched for again with spin–orbit coupling, so its gap with that may be too wide."]}, "run_times": {"this_property": ["r²SCAN+U single point, 75 runs (spin-polarised): from 48 s (36 atoms, 144 k-points) to 5.3 min (72 atoms, 72 k-points) on 16 vCPUs (AMD EPYC), summing to 3.4 h.", "PBEsol+U single point, 2 runs (36 atoms, 32 k-points, spin-polarised): 25 to 29 s each on 4 vCPUs (AMD EPYC).", "PBEsol+U single point, 2 runs (36 atoms, spin-polarised): 32 s (128 k-points) and 32 s (100 k-points) on 16 vCPUs (AMD EPYC).", "PBEsol+U search for the lowest filling of the orbitals (36 atoms, 9 k-points, spin-polarised, light settings): 18 s on 4 vCPUs (AMD EPYC).", "PBEsol+U relaxation (36 atoms, 75 k-points, spin-polarised, 5 steps): 27 s on 16 vCPUs (AMD EPYC).", "PBEsol+U single point with band energies, 2 runs (36 atoms, 100 k-points, spin-polarised): 29 s (bands at 3 k-points) and 50 s (bands at 34 k-points) on 16 vCPUs (AMD EPYC).", "phonopy, phonon spectrum and thermal properties from given force constants (18 atoms): 3 s on 4 vCPUs (AMD EPYC).", "phonopy, phonon density of states from given force constants (18 atoms): 3 s on 4 vCPUs (AMD EPYC).", "phonopy, phonon dispersion from given force constants (18 atoms): 2 s on 4 vCPUs (AMD EPYC).", "Together these used 55 vCPU-hours."]}}